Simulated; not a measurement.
{"formula": "CaLa2MgIr", "space_group": "P4/mmm", "property": "Bader charges", "method": {"name": "r²SCAN, with Bader's analysis of the density", "program": "our DFT code", "known_error": "In our tests on over 100 crystals, our DFT code's and VASP's mean charges of an element differed by 0.01 e in the median, and by about 0.3 e at most, in perchlorates, where our DFT code's match a calculation with all the electrons."}, "notes": ["A Bader charge is not an oxidation state: in a salt it's usually smaller, and in an alloy it also counts how the atoms share the space.", "Our own script averages the atoms' charges, and gives any maximum of the density on a bond between two like atoms of a non-metal or metalloid to those atoms.", "Electrons between the atoms, as in an electride, count as an atom's unless the density has a maximum there.", "The values leave out spin–orbit coupling."], "values": {"mean_charges_e": {"Ca": 0.56, "La": 0.81, "Mg": 1.06, "Ir": -3.23}, "mean_basin_volumes_Å3": {"Ca": 30.6, "La": 34.2, "Mg": 16.0, "Ir": 51.4}}, "structure": {"cell": {"a": 5.576, "c": 5.354}, "sites": [["Ca", "1a", 0, 0, 0], ["La", "2e", 0, 0.5, 0.5], ["Mg", "1c", 0.5, 0.5, 0], ["Ir", "1d", 0.5, 0.5, 0.5]], "relaxed_in": "r²SCAN", "starting_structure": "a calculated one from the Alexandria database"}, "ground_state": {"method": "r²SCAN", "program": "our DFT code", "energy_above_hull_meV_per_atom": 90, "magnetic_order": "none"}, "run_times": {"this_property": ["Our DFT code, r²SCAN single point with Bader charges (5 atoms, 588 k-points): 22 s on 4 vCPUs (Intel Xeon)."]}}